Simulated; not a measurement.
{"formula": "TaNb3C4", "space_group": "Cmmm", "property": "optical response and colour of a metal", "method": {"name": "r²SCAN", "program": "dft", "known_error": "In our tests on 21 metals, its reflectance near 633 nm missed the measured one by 4 percentage points in the median, but by 19 to 28 in copper, TiN and AuAl₂, and in an earlier test by 38 in VN."}, "notes": ["The spectrum is that of independent particles, without local fields or spin–orbit coupling. The free electrons' damping isn't calculated, but taken as 0.1 eV. The transitions between bands are smeared by 0.1 eV, and their lifetimes, which would smooth peaks and dips, are left out.", "A reflectance is a flat surface's at normal incidence, and the colour is that of its mirror reflection in daylight. They and ε are means over polarisations. The film is free-standing and has that mean ε, and the sunlight is AM1.5G. The sphere is far smaller than the wavelength, and a value for a range is a mean over photon energy. The dip is the lowest clear local minimum from 390 to 750 nm, and its place is only rough.", "The lowest plasmon is taken as the first energy at which ε₁ rises through zero with an ε₂ under 2, or under 5 if that zero is sharp. The strongest peak of energy loss can lie far higher. Over 8 eV ε₁ often grazes zero, so the plasmon can be many eV wide, and another zero could have counted. Its energy hasn't been tested against measurement."], "structure": {"cell": {"a": 6.331, "b": 8.954, "c": 3.167}, "sites": [["Ta", "2a", 0, 0, 0], ["Nb", "2b", 0.5, 0, 0], ["Nb", "4f", 0.25, 0.25, 0.5], ["C", "4h", 0.2469, 0, 0.5], ["C", "4i", 0, 0.2484, 0]], "relaxed_in": "r²SCAN", "starting_structure": "a calculated one from the Alexandria database"}, "values": {"unscreened_plasma_energy_of_free_electrons_eV": 7.09, "least_unscreened_plasma_energy_over_polarisations_eV": 6.82, "polarisation_of_plasmon_and_onset": "none, as they are those of the mean ε", "lowest_plasmon_eV": 18.16, "interband_onset_eV": null, "reflectance_percent": {"450 nm": 32, "550 nm": 45, "633 nm": 53, "650 nm": 55}, "permittivity_at_633_nm": {"ε1": -4.2, "ε2": 9.8}, "dip_in_reflectance": {"wavelength_nm": 440, "reflectance_percent": 32}, "interband_ε2": {"0.5 eV": 31, "0.75 eV": 30, "1 eV": 12, "1.25 eV": 8.7, "1.5 eV": 9.0, "2 eV": 9.1, "3 eV": 8.0, "5 eV": 13}, "plasmonic_quality_−ε1/ε2_at_633_nm": 0.43, "colour_CIELAB": {"L*": 72, "a*": 3, "b*": 15, "C*": 15}, "sunlight_absorbed_by_an_opaque_piece_percent": 36, "daylight_through_a_10_nm_film_percent": 43, "width_of_hyperbolic_range_eV": 0.0, "absorption_of_a_small_sphere_in_water_um2_per_um3": {"400 to 700 nm": 22, "700 to 1350 nm": 5.5}, "mean_interband_ε2_from_800_to_2500_nm": 17}, "ground_state": {"method": "r²SCAN", "program": "dft", "energy_above_hull_meV_per_atom": 12, "magnetic_order": "none"}, "notes_on_the_results": {"notes": ["The free electrons' plasma energy is 7.09 eV (6.8 along a, 7.1 along b and 7.3 along c). The mean ε₁ first rises through zero at 2.41 eV, but with an ε₂ of 8.1 that is too damped to count as a plasmon. The lowest zero that is sharp, or has little loss, is the plasmon at 18.16 eV.", "Up to 8 eV, the mean ε₂ of the transitions between bands has a local peak of 17 at 3.9 eV. It is already over 1 at 0.3 eV, the lowest energy that is looked at, so no onset is given. A clear window, in which it stays under 1 just above the plasmon, is looked for only where the plasmon lies under 5 eV.", "Between 0.5 and 5 eV, a small sphere of it in water absorbs with its most prominent peak at 2.39 eV, where its cross-section for each volume is 27 μm² per μm³ and ε is −0.25 + 8.1i. By 5 eV that cross-section has risen further, to 37. The sphere's plasmon needs ε₁ near −3.5 and a small ε₂.", "From 7.88 eV to 7.94 eV, ε₁ is negative for one polarisation and positive for another. But to count as hyperbolic it has to be larger in size than ε₂ in both, and no such range is 0.05 eV wide. Within that stretch it comes nearest at 7.91 eV, where ε is −0.31 + 6.5i along a, 0.36 + 6.5i along b and 0.17 + 6.9i along c."]}, "run_times": {"this_property": ["r²SCAN single point with independent-particle optics (8 atoms, 672 k-points, 50 empty bands): 19 min on 4 vCPUs (AMD EPYC)."]}}